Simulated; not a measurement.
{"formula": "Nb6FeNi", "space_group": "Pm-3", "property": "altermagnetism and spin splitting", "method": {"name": "r²SCAN", "program": "dft", "known_error": "Its classing of a given order agreed with a second analysis for all 137 antiferromagnets in our tests, so it is as sure as the calculated order and structure."}, "notes": ["In the calculated order, spins are opposed in all of the Fe–Fe pairs at 5.09 Å and in none at 7.19 Å. The real crystal's pattern can be another.", "The remaining notes are on the crystal's structure and ground state.", "r²SCAN puts the magnetic metals Cr, Fe and Co too low in energy beside many of their compounds, so one that has been made can seem unstable, most of all where that element is among its competing phases.", "r²SCAN can give a metal moments that are too large, or that the real one lacks, and can choose the wrong order."], "structure": {"cell": {"a": 5.088}, "sites": [["Nb", "6f", 0.2491, 0, 0.5], ["Fe", "1a", 0, 0, 0], ["Ni", "1b", 0.5, 0.5, 0.5]], "relaxed_in": "r²SCAN", "starting_structure": "a guess, made by putting other elements into another crystal's structure, and relaxing or resizing it with learned potentials"}, "values": {"is_altermagnet": false, "largest_spin_moment_within_a_sphere_μB": 2.46}, "ground_state": {"method": "r²SCAN", "program": "dft", "energy_above_hull_meV_per_atom": 56, "magnetic_order": "antiferromagnetic"}, "notes_on_the_results": {"notes": ["It isn't an altermagnet, since a translation takes one spin's atoms to the other's, which makes the two spins' bands the same at every k-point. None of the orders that were searched is one."]}}